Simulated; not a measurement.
{"formula": "Hf2NiRuSb2", "space_group": "I-42d", "property": "band gap under pressure", "method": {"name": "r²SCAN, from cells of slightly less and more volume with the shape and atoms relaxed, at 0 K", "program": "dft", "known_error": "In our tests of r²SCAN on nine mostly stiff crystals without moments, the gap's dE/d ln V was on average 1.0 eV from the measured one and its dE/dP 7 meV per GPa, though a soft crystal's error per GPa can be many times that."}, "notes": ["The slopes leave out spin–orbit coupling, which can change them."], "caution": "Some of these results are doubtful; see the notes after them.", "structure": {"cell": {"a": 6.184, "c": 12.343}, "sites": [["Hf", "8d", 0.2479, 0.25, 0.125], ["Ni", "4a", 0, 0, 0], ["Ru", "4b", 0, 0, 0.5], ["Sb", "8d", 0.7551, 0.25, 0.125]], "relaxed_in": "r²SCAN", "starting_structure": "a calculated one from the Open Quantum Materials Database"}, "values": {"gap_slope_with_pressure_meV_per_GPa": -1.2, "gap_slope_with_log_volume_eV": 0.18, "least_direct_gap_slope_with_log_volume_eV": 0.1, "hydrostatic_bulk_modulus_GPa": 148}, "ground_state": {"method": "r²SCAN", "program": "dft", "energy_above_hull_meV_per_atom": 0, "band_gap_eV": 0.58, "band_gap_with_spin_orbit_eV": 0.58, "magnetic_order": "none"}, "notes_on_the_results": {"notes": ["With 2% less and more volume (steps of 0.02 in ln V), and the shape and atoms relaxed, the pressure changes by +3.09 and −2.82 GPa, which is a bulk modulus of 148 GPa. Each 1% of volume changes a by 0.33% and c by 0.34%.", "The r²SCAN gap changes by −5 meV when squeezed and by +3 meV when stretched, so dE/d ln V is 0.18 eV and dE/dP is −1.2 meV per GPa.", "The least direct gap changes by −3 meV when squeezed and by +1 meV when stretched, so its dE/d ln V is 0.10 eV and its dE/dP is −0.7 meV per GPa. The two sides differ, so that slope is rough.", "A slope of under 1 eV in the volume is within the method's error, so even its sign is unsure.", "The remaining notes are on the crystal's structure and ground state.", "Without spin–orbit coupling, a narrow gap in r²SCAN of a compound of Sb, Te, Hg or Tl can be too wide as well as too narrow."]}, "run_times": {"this_property": ["r²SCAN relaxation in a fixed cell, 5 runs (12 atoms, 144 k-points): from 11 s (1 step) to 21 s (4 steps) on 16 vCPUs (AMD EPYC), summing to 75 s.", "r²SCAN single point with band energies, 3 runs (12 atoms, 5×5×5 k-mesh, bands at 32 k-points): 27 to 28 s each on 4 vCPUs (AMD EPYC), summing to 82 s.", "Together these used 25 vCPU-minutes."]}}